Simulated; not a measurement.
{"film": "amorphous In–Ga oxide (In:Ga = 3:1)", "atoms_in_a_cell": {"In": 54, "Ga": 18, "O": 108}, "method": "Plane-wave PAW calculations in our DFT code, on periodic amorphous cells of about 72 metal atoms, which a learned potential quenched and r²SCAN relaxed. The other methods are single points there, and the nuclei are at rest. DD-PBE0 has 1/ε∞ of exact exchange, and HISS is a double range-separated hybrid. DD-RSH-CAM has Thomas and Fermi's range here, counting the d shells, which isn't fitted to ε(q) as the published method's is. In the gaps that share is 0.255 and that range 1.28 Å⁻¹, while for ε∞ DD-PBE0's share is 1.11 over r²SCAN's ε∞ of the cell. The structures are from the one k-point (¼, ¼, ¼), and the levels and masses from a 2×2×2 mesh that includes Γ. Permittivities are by perturbation theory, with the field on a shifted 2×2×2 mesh. The middle of the smooth cutoff is at 540 eV, or 510 in the hybrids and 570 in TASK, and the ageing's trials were at 330.", "film's_making": "The film is modelled by 8 cubic, periodic and stoichiometric cells of 180 atoms, with no surface and no hydrogen of their own. A learned potential cooled each from a melt, at 10 K/ps from 1,900 to 700 K, at no pressure. r²SCAN relaxed the cells to zero pressure, though a cube keeps a shear stress of about 1 GPa, and aged them: it put a vacancy (neutral, and +2) or a proton at each O, or a hydride beside each metal atom, relaxed, undid that and relaxed again, and kept any form that was over 0.04 eV lower with no O–O or metal–metal bond. A wider search can still find lower ones. A sputtered or ALD film isn't made so, and its structure may differ.", "definitions": "The gap is from the highest filled level to the lowest empty one. The former is a localised tail state, so it isn't a Tauc gap. An edge's zero is the electrostatic potential within 0.5 Å of the O nuclei, less the free atom's, as a mean. It depends on the PAW datasets, so only changes between films in one method mean anything. Those aren't band offsets, since the zero moves with O's neighbours, as a core level does. The mass is the mean of three at the conduction band's minimum, with no carriers. The ions' part is harmonic and at fixed strain, and one soft mode can raise it greatly, so a film's is its cells' median. A metal atom is bonded to each O within 2.65 Å for In, 2.4 for Ga and 2.5 for Zn. The number of atoms that a state is spread over is the inverse of the sum of their shares' squares. Bragg strength is the mean of the three largest |⟨exp(ik·r)⟩|², and crystal-like atoms are counted by Steinhardt's q₆, each for the more ordered of the cations and the anions. A cell that passed 0.35 or 25% was dropped.", "known_errors": "In one cell of InGaZnO₄, Γ alone gave gaps within 0.05 eV (1.1%) of this mesh's in r²SCAN, TASK, HSE06, PBE0, DD-RSH-CAM and G₀W₀, and finer meshes raised r²SCAN's ε∞ by 0.4%. G₀W₀'s gap there, at Γ, was 21% wider from HSE06 than from r²SCAN. Before any ageing, eight cells of InGaZnO₄ that were three times as large had mean gaps at Γ 11 ± 4% narrower in r²SCAN and 7 ± 2% in HSE06 than eight of this size (with standard errors). So the gap isn't converged in size, probably since a larger cell holds a deeper tail state. In r²SCAN those cells were 1.3 ± 0.8% denser, and their mean bonds 0.1 to 0.2% longer. For ten cells drawn at random across the films, r²SCAN in VASP (at 600 eV, with its own PAW datasets) gave gaps at Γ 1.2 to 2.7% narrower than our DFT code's, and pressures of 0.8 to 1.1 GPa, which our DFT code's stiffnesses turn into 0.8 to 1.2% more volume. With harder datasets, at 750 eV and Γ alone, one of them had −0.6 GPa.", "lab_check": "Against measured films, r²SCAN's densities of InGaZnO₄, In₂O₃ and Ga₂O₃ were 2.3% off and the peaks of six bond lengths 0.9% (root mean squares), within our bars of 5 and 2%. Ten measured gaps, of eight compositions from In:Ga:Zn 1:0:1 to Ga₂O₃, were compared with the nearest of ours. On average HSE06's were 21% too narrow, which misses our bar of 15%, r²SCAN's 56%, TASK's 25% and those of G₀W₀ on r²SCAN 6%, while HISS's were 8% too wide, DD-PBE0's 9% and DD-RSH-CAM's 34%. A measured gap is an extrapolated onset, which leaves out the tail states that set these. HSE06's changes with composition were off by 18% of the measured changes (0.14 eV), within our bar of 50%. With no bar set, for InGaZnO₄ and Ga₂O₃ the root of DD-PBE0's ε∞ was 3 to 5% under the refractive index at 620 to 980 nm, and that ε∞ with the ions' part was 1 and 10% over the static permittivity. The masses and edges weren't checked.", "network_in_r²SCAN": {"percent_of_atoms_by_their_number_of_bonds": {"In": {"4": 3, "5": 36, "6": 59, "7": 3}, "Ga": {"4": 57, "5": 37, "6": 6}, "O": {"2": 0, "3": 44, "4": 55, "5": 0}}, "bonds'_quartiles_Å": {"In–O": [2.113, 2.166, 2.238], "Ga–O": [1.846, 1.883, 1.94]}, "percent_of_linked_polyhedra_that_share": {"a corner": 71, "an edge": 28, "a face": 1}, "radius_of_a_cell's_widest_void_to_the_nuclei_Å": 2.5, "Bragg_strength": 0.2, "percent_of_crystal-like_atoms": 8, "mean_Bader_charges_e": {"In": 1.94, "Ga": 1.95, "O": -1.3}}, "edge_states_in_HSE06": {"highest_filled": {"atoms_that_it_is_spread_over": 8, "percent_on": {"In": 5, "Ga": 1, "O": 94}}, "lowest_empty": {"atoms_that_it_is_spread_over": 161, "percent_on": {"In": 40, "Ga": 8, "O": 53}}}, "warnings_on_these_values": ["permittivities: soft_polar_mode (in 7 of 8 cells)"], "values": {"gap, in eV": {"mean": {"r²SCAN": 1.3, "TASK": 2.24, "HSE06": 2.27, "HISS": 3.22, "DD-PBE0": 3.01, "DD-RSH-CAM": 3.71, "G₀W₀ on r²SCAN": 2.54}, "standard_deviation_over_cells": {"r²SCAN": 0.05, "TASK": 0.05, "HSE06": 0.04, "HISS": 0.04, "DD-PBE0": 0.04, "DD-RSH-CAM": 0.05, "G₀W₀ on r²SCAN": 0.06}}, "valence edge against a reference at the O atoms, in eV": {"mean": {"r²SCAN": -10.43, "TASK": -10.97, "HSE06": -11.15, "HISS": -12.19, "DD-PBE0": -11.6, "DD-RSH-CAM": -12.32}, "standard_deviation_over_cells": {"r²SCAN": 0.06, "TASK": 0.06, "HSE06": 0.06, "HISS": 0.05, "DD-PBE0": 0.06, "DD-RSH-CAM": 0.06}}, "conduction edge against a reference at the O atoms, in eV": {"mean": {"r²SCAN": -9.13, "TASK": -8.73, "HSE06": -8.88, "HISS": -8.97, "DD-PBE0": -8.58, "DD-RSH-CAM": -8.61}, "standard_deviation_over_cells": {"r²SCAN": 0.02, "TASK": 0.02, "HSE06": 0.02, "HISS": 0.02, "DD-PBE0": 0.02, "DD-RSH-CAM": 0.02}}, "electron's effective mass, in m₀": {"mean": {"r²SCAN": 0.209, "TASK": 0.259, "HSE06": 0.23}, "standard_deviation_over_cells": {"r²SCAN": 0.004, "TASK": 0.004, "HSE06": 0.004}}, "optical permittivity ε∞": {"mean": {"r²SCAN": 4.28, "DD-PBE0": 3.92}, "standard_deviation_over_cells": {"r²SCAN": 0.03, "DD-PBE0": 0.04}}, "ions' part of the static permittivity": {"median": {"r²SCAN": 11.1}, "standard_deviation_over_cells": {"r²SCAN": 0.9}}, "density, in g/cm³": {"mean": {"r²SCAN": 6.51}, "standard_deviation_over_cells": {"r²SCAN": 0.07}}, "mean In–O bond, in Å": {"mean": {"r²SCAN": 2.187}, "standard_deviation_over_cells": {"r²SCAN": 0.004}}, "mean Ga–O bond, in Å": {"mean": {"r²SCAN": 1.908}, "standard_deviation_over_cells": {"r²SCAN": 0.017}}, "mean number of bonds of In": {"mean": {"r²SCAN": 5.61}, "standard_deviation_over_cells": {"r²SCAN": 0.06}}, "mean number of bonds of Ga": {"mean": {"r²SCAN": 4.49}, "standard_deviation_over_cells": {"r²SCAN": 0.16}}, "mean number of bonds of O": {"mean": {"r²SCAN": 3.55}, "standard_deviation_over_cells": {"r²SCAN": 0.04}}}, "ageing_in_r²SCAN": {"trials": 3326, "of_which_lowered_the_cell": 15, "lower_forms_taken": 9, "each_cell's_fall_in_energy_eV": [1.1, 0.0, 0.0, 0.08, 0.0, 0.0, 0.13, 0.29], "like_trials_afterwards_at_random_sites": 192, "falls_of_over_0.04_eV_in_those": []}, "note_on_the_runs": "A run of the ageing, or of its test, holds dozens to hundreds of relaxations, of which only the longest gives the steps and atoms below. A figure in a warning there is one run's.", "run_times": ["anneals by molecular dynamics, and relaxations with a learned potential, and not DFT, 7 runs (180 atoms): 164 to 1,114 s each on one shared H100.", "r²SCAN relaxation of the atoms and the volume, in our DFT code, 8 runs (180 atoms): 40 to 81 s each on 16 vCPUs (AMD EPYC).", "r²SCAN relaxations that age the cell, in our DFT code, 16 runs (179 to 181 atoms): 80 to 1,218 s each on one H200.", "r²SCAN relaxation of the atoms and the volume, in our DFT code, 4 runs (180 atoms): 9 to 11 s each on one H200.", "permittivities by perturbation theory, in r²SCAN and then DD-PBE0, in our DFT code, 8 runs (180 atoms): 194 to 206 s each on one H200.", "single points in r²SCAN, TASK, HSE06, HISS, DD-PBE0, DD-RSH-CAM, with the search for lower states, in our DFT code, 8 runs (180 atoms): 211 to 266 s each on one H200.", "G₀W₀ on r²SCAN, in our DFT code, 8 runs (180 atoms): 40 to 47 s each on one H200.", "effective masses by perturbation theory, in r²SCAN, TASK and HSE06, in our DFT code, 8 runs (180 atoms): 23 to 28 s each on one H200.", "r²SCAN relaxations that test the cell's ageing, in our DFT code, 8 runs (179 atoms): 79 to 100 s each on one H200."]}